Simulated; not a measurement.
{"formula": "CsCdAsCl6", "space_group": "P312", "property": "relaxed structure and formation energy", "method": {"name": "r²SCAN+rVV10", "program": "dft"}, "notes": ["A learned potential took the relaxation's first steps, and DFT finished it. No distortion of lower symmetry was looked for, except any that an order of spins or orbitals brings, so the crystal may be unstable against one.", "The hull is built from a list of measured and predicted phases of these elements, in the same method. Most of those were relaxed by a learned potential and then loosely by DFT, which in a few left the potential's cell as it was.", "The formation energy is relative to bcc Cs, hcp Cd, grey As and Cl₂ molecules.", "Our list of phases has no other structure of this formula, so none was compared.", "The gap of a halide in r²SCAN+rVV10 is typically 25 to 35% too narrow, by our tests."], "values": {"formation_energy_eV_per_atom": -1.362, "energy_above_hull_meV_per_atom": 82, "cohesive_energy_eV_per_atom": 2.81, "band_gap_eV": 3.83, "gap_is_direct": false, "least_direct_gap_eV": 3.9, "density_g_per_cm3": 3.01, "volume_Å3_per_atom": 32.7, "magnetic_order": "none", "dimensions_of_bonding": 3, "is_polar": false, "nearest_neighbours_Å": {"As–Cl": 2.51, "Cd–Cl": 2.62, "Cs–Cl": 3.42}, "neighbours": {"Cs": "6 Cl at 3.42 Å [CsCl₆ octahedron, angles 76 to 105°]", "Cd": "6 Cl at 2.62 Å [CdCl₆ octahedron, angles 81 to 96°]", "As": "6 Cl at 2.51 Å [AsCl₆ octahedron, angles 86 to 96°]", "Cl": "1 As at 2.51 Å, 1 Cd at 2.62 Å (As–Cl–Cd 96°) and 1 Cs at 3.42 Å"}, "lowest_mixture_of_other_formulas": [{"formula": "Cs3As2Cl9", "space_group": "P-3m1", "share_of_atoms": 0.518, "formation_energy_eV_per_atom": -1.607, "structure_is_from": "the Materials Project"}, {"formula": "CdCl2", "space_group": "R-3m", "share_of_atoms": 0.333, "formation_energy_eV_per_atom": -1.429, "structure_is_from": "the Materials Project"}, {"formula": "AsCl3", "space_group": "P2_12_12_1", "share_of_atoms": 0.148, "formation_energy_eV_per_atom": -0.905, "structure_is_from": "the Materials Project"}], "energy_above_that_mixture_meV_per_atom": 82}, "structure": {"cell": {"a": 6.626, "c": 7.739}, "sites": [["Cs", "1a", 0, 0, 0], ["Cd", "1d", "1/3", "2/3", 0.5], ["As", "1f", "2/3", "1/3", 0.5], ["Cl", "6l", 0.3748, 0.0135, 0.6899]], "relaxed_in": "r²SCAN+rVV10", "before_relaxation": {"source": "a calculated one from the Alexandria database", "space_group": "P312", "cell": {"a": 6.806, "c": 7.791}, "sites": [["Cs", "1a", 0, 0, 0], ["Cd", "1d", "1/3", "2/3", 0.5], ["As", "1f", "2/3", "1/3", 0.5], ["Cl", "6l", 0.3836, 0.0151, 0.69]]}}, "notes_on_the_results": {"notes": ["Through its 6 Cl, Cd shares edges with 3 As. Through its 6 Cl, As shares edges with 3 Cd. That count leaves out Cs.", "No moments survive from a start with parallel spins.", "The band gap is indirect, from a point near k = (0.16, 0.06, 0.5) to a point near k = (0.33, 0.33, 0.3). The least direct gap lies at a point near k = (0.33, 0.33, 0.3). Here k is in the reciprocal axes of the conventional cell."], "on_the_method": {"known_error": "On compounds with a large volume per atom in our tests, it missed measured formation enthalpies by 0.06 eV per atom and volumes by 1.7% on average. Its competing phases and elements may have used any of our builds. Put on one zero, their energies agreed within 0.13 meV per atom in nine of ten, but about one magnetic run in fifty ended in another state."}}, "run_times": {"relaxation_and_ground_state": ["The learned potential PET-MAD, first guess at the structure, which DFT may not use (9 atoms): 14 s on 4 vCPUs (Intel Xeon).", "r²SCAN+rVV10 single point, 2 runs (9 atoms): 7 s (150 k-points) and 11 s (48 k-points, spin-polarised) on 4 vCPUs (AMD EPYC).", "r²SCAN+rVV10 relaxation (9 atoms, 48 k-points, 5 steps): 11 s on 4 vCPUs (AMD EPYC).", "r²SCAN+rVV10 single point with band energies, 2 runs (9 atoms, 48 k-points): 5 s (bands at 20 k-points) and 8 s (bands at 35 k-points) on 4 vCPUs (AMD EPYC).", "Together these used 3.7 vCPU-minutes."]}}